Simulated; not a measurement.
{"material": "amorphous SiO₂/largely crystalline HfO₂ with an oxide layer of 75% Gd and 25% Ba", "family": "dipole layers between amorphous silica and largely crystalline hafnia", "design": {"dopant": "Ba", "codopant": "Gd", "share": 75}, "added_cations_1e14_per_cm2": {"Ba": 1.81, "Gd": 5.44}, "method": "Learned potentials made this structure. NEP89 quenched the two films, and PET-MAD relaxed them, and then, with every mass set to 25 u, melted the middle of the stack at 5000 K, held it at 3200 K for 4.5 ps, cooled it to 1400 K in 9 ps and then to 100 K, and relaxed it. r²SCAN in VASP at 420 eV (PAW, Γ point, dipole correction) then relaxed it for up to 12 steps, towards 0.12 eV/Å. Atoms tagged 0 stayed where the potentials put them, and those tagged 2 moved as one body. A threshold shift is the vacuum step of a blank, which is the same stack with a layer of HfO₂, less this stack's. The learned potential is poor for open 4f shells, so it melted Y in place of Gd, and only the DFT relaxation tells the two apart. There Gd is trivalent, with its 4f electrons held in the core, so their levels are left out of the gap. Our DFT code has no PAW file of Eu, Gd or Yb with 4f in the core, so VASP calculated these cells. The undoped ones are our DFT code's.", "check_against_measurements": "This method missed its check: for six elements, differences between mean shifts were 0.32 V off, where 0.25 was allowed and predicting no change gives 0.44. That supports a large change's direction, and not its size. The other quantities are unchecked. No measured shift was compared for Ba. Measured with Gd alone, in other stacks: about −0.35 V from a cap of unknown dose, though +0.11 V without the gate's silicon overlayer (Caraveo-Frescas et al., Applied Physics Letters, 2012).", "limits": "There is no silicon channel, gate metal or fixed charge, and the layer was put at the interface by hand. The potentials have no explicit long-range electrostatics. PET-MAD's energies favour large dipoles more than r²SCAN's do, so it probably exaggerates differences between layers. The slab's free faces can set its gap. The melt's height is fixed by an assumed volume for each oxide, which the added thickness mostly repeats.", "note": "This is one small glass. Its step scatters from glass to glass by 0.6 to 1.2 V, depending on the layer, so only the mean of many is a prediction. A state's shares are of its weight inside VASP's PAW spheres, and another division would give other shares.", "zero_of_the_shifts": "The blank only adds HfO₂ to HfO₂, which should shift nothing, yet its vacuum step lies 0.26 ± 0.05 V from that of the stack with no layer, for an unknown cause. So the zero of these shifts is unsure by about that much, and those from the blank were mostly more negative than the measured ones.", "threshold_shift_of_all_cells_V": {"mean": -0.857, "standard_error": 0.074, "cells": 128, "mean_from_the_stack_with_no_layer": -0.592}, "r2SCAN": {"vacuum_step_hafnia_less_silica_eV": -2.182, "slab_gap_eV": 3.264, "highest_filled_state_shares": {"Si": 0.01, "O": 0.96, "Hf": 0.0, "Gd": 0.0, "Ba": 0.03}, "lowest_empty_state_shares": {"Si": 0.0, "O": 0.18, "Hf": 0.8, "Gd": 0.02, "Ba": 0.0}, "threshold_shift_V": 0.207, "largest_force_left_eV_per_angstrom": 0.168, "dopants": {"Ba": {"effective_coordination_number": 5.11, "oxygen_bond_angstrom": 2.624, "share_of_its_oxygens_on_Si": 0.5, "share_of_its_oxygens_on_Hf": 0.58}, "Gd": {"effective_coordination_number": 5.21, "oxygen_bond_angstrom": 2.279, "share_of_its_oxygens_on_Si": 0.56, "share_of_its_oxygens_on_Hf": 0.67}}, "Si_O_Si_bridges": 40, "oxygens_on_one_Si": 16, "O_O_bonds": 0}, "structure_from_the_learned_potentials": {"cell_angstrom": [10.5, 10.5, 30.0], "elements": "Si Si O O O Si O Si Si O O Si O O Si O O O O O O Si O O Si Si Si Si O O O Si O O O O Si O Si O O O O O Si O O O Si O O Si O Si O O Si O O O Si O Si O O O O O Si O Si O O O O Hf O Hf O Hf O O Hf O Hf Hf O O Hf O O O Hf O Hf O Hf O O O Hf O Hf O Hf Hf O Hf O O O O O O O O O O O O Hf O O O O Hf Hf O O Hf O O O Hf Hf Hf O Hf O O Hf O O O O O O O Gd O Gd Gd O Gd O Gd Gd Ba O O O O Ba", "tags": "0110110001000111101101101011110110011101111111001001001110100000110001002121111122221222211212122111112211122121112121212212121212222122211122111111111111111111111", "positions_angstrom": [[5.265, 9.789, 6.519], [7.587, 5.771, 9.584], [0.894, 5.924, 13.283], [4.364, 3.748, 6.924], [7.157, 9.357, 11.798], [0.891, 4.273, 13.038], [2.082, 4.79, 7.574], [4.171, 7.804, 8.532], [0.012, 1.104, 7.246], [10.07, 0.178, 15.546], [4.382, 6.175, 8.252], [0.307, 8.926, 6.254], [2.952, 1.602, 7.729], [7.03, 2.546, 16.166], [7.918, 7.888, 11.347], [6.725, 1.143, 13.077], [7.622, 3.538, 13.876], [5.263, 8.869, 7.896], [1.078, 6.04, 10.65], [6.826, 6.942, 10.516], [6.665, 4.502, 9.045], [0.692, 7.02, 14.437], [1.798, 2.952, 9.448], [0.81, 10.486, 6.358], [3.508, 6.368, 14.528], [8.231, 9.89, 6.491], [10.438, 10.119, 14.068], [10.341, 5.034, 10.546], [2.141, 7.086, 15.217], [1.34, 0.269, 13.595], [0.596, 0.721, 8.744], [6.529, 2.78, 12.896], [3.31, 4.754, 14.861], [3.448, 6.298, 5.883], [4.139, 8.991, 5.593], [3.702, 6.725, 13.007], [2.67, 0.496, 14.533], [6.563, 3.006, 11.288], [2.056, 1.378, 9.062], [0.125, 8.487, 14.067], [9.051, 8.241, 10.175], [4.652, 6.947, 15.517], [8.757, 5.41, 10.666], [3.031, 2.083, 14.545], [7.534, 10.224, 13.136], [2.328, 10.487, 16.054], [1.498, 8.148, 5.463], [10.365, 4.466, 9.051], [7.657, 3.898, 15.51], [6.758, 9.815, 5.833], [2.825, 8.132, 7.674], [5.685, 3.55, 9.964], [8.307, 6.558, 8.344], [2.994, 7.885, 6.066], [3.959, 7.87, 10.106], [2.804, 0.581, 10.191], [3.505, 3.459, 13.851], [8.932, 0.849, 6.883], [8.296, 7.364, 12.836], [9.318, 9.075, 5.565], [3.603, 5.219, 7.144], [0.397, 2.699, 7.136], [4.455, 2.186, 7.53], [5.073, 0.924, 6.694], [4.43, 4.336, 10.511], [10.485, 3.936, 11.769], [5.297, 2.321, 8.93], [10.45, 8.149, 7.673], [1.056, 3.74, 8.244], [3.919, 10.109, 14.048], [9.045, 8.014, 8.502], [8.076, 9.159, 7.924], [2.065, 5.688, 24.477], [5.656, 0.48, 16.818], [9.061, 5.688, 24.474], [9.058, 8.598, 18.76], [7.045, 5.186, 18.479], [3.784, 5.948, 20.423], [1.978, 1.9, 20.9], [5.511, 5.798, 17.197], [9.054, 2.878, 24.533], [2.06, 0.437, 24.483], [0.312, 1.729, 24.111], [0.316, 0.476, 22.527], [8.883, 3.419, 18.682], [9.068, 9.567, 23.014], [9.066, 0.439, 24.485], [0.311, 3.202, 22.725], [3.813, 6.977, 24.109], [1.701, 2.767, 17.184], [5.567, 10.215, 20.822], [5.563, 8.127, 24.536], [7.071, 5.826, 20.387], [5.558, 0.437, 24.47], [0.794, 0.949, 17.11], [7.321, 0.47, 22.527], [2.064, 4.315, 23.006], [8.93, 4.809, 20.603], [2.194, 4.468, 20.699], [4.137, 2.177, 19.216], [5.539, 2.311, 17.665], [5.324, 7.241, 20.459], [9.058, 4.313, 23.007], [7.299, 5.724, 22.527], [0.455, 5.724, 20.312], [3.583, 0.418, 20.351], [9.491, 1.821, 17.524], [5.556, 4.317, 23.01], [2.065, 2.88, 24.534], [0.38, 4.29, 18.778], [2.063, 8.13, 24.535], [0.04, 9.967, 18.471], [2.019, 9.739, 20.897], [7.079, 2.473, 18.962], [7.318, 8.448, 22.724], [9.529, 2.05, 20.12], [5.558, 5.685, 24.488], [9.227, 9.825, 20.805], [3.801, 0.468, 22.522], [10.297, 7.043, 18.984], [5.564, 9.559, 23.006], [5.556, 2.878, 24.534], [7.454, 10.075, 18.703], [3.814, 8.444, 22.716], [5.851, 7.904, 17.449], [3.808, 1.728, 24.103], [2.238, 2.958, 19.222], [3.81, 3.192, 22.708], [5.479, 4.645, 20.885], [7.312, 6.977, 24.111], [0.316, 8.448, 22.714], [0.318, 5.725, 22.522], [7.306, 3.198, 22.715], [0.432, 0.502, 20.396], [0.316, 6.981, 24.105], [2.065, 9.566, 23.008], [3.817, 5.721, 22.525], [5.849, 8.789, 19.261], [7.646, 7.672, 19.84], [4.022, 9.569, 18.886], [7.309, 1.731, 24.105], [9.068, 8.127, 24.537], [3.867, 5.938, 18.423], [5.039, 3.24, 13.403], [7.076, 9.506, 14.58], [8.971, 4.111, 16.518], [8.6, 8.588, 16.815], [4.841, 3.939, 16.948], [5.023, 9.262, 15.74], [2.059, 6.961, 20.369], [8.167, 7.317, 15.018], [7.606, 0.908, 20.437], [0.483, 3.572, 14.406], [7.985, 0.345, 16.598], [9.144, 10.461, 13.156], [3.186, 5.962, 11.008], [0.585, 4.455, 16.303], [2.107, 8.144, 18.057], [10.15, 6.423, 15.512], [6.983, 5.41, 15.615], [2.474, 3.899, 12.65], [1.883, 0.91, 18.825], [4.442, 9.996, 11.395]]}, "structure_after_r2SCAN": {"cell_angstrom": [10.5, 10.5, 30.0], "elements": "Si Si O O O Si O Si Si O O Si O O Si O O O O O O Si O O Si Si Si Si O O O Si O O O O Si O Si O O O O O Si O O O Si O O Si O Si O O Si O O O Si O Si O O O O O Si O Si O O O O Hf O Hf O Hf O O Hf O Hf Hf O O Hf O O O Hf O Hf O Hf O O O Hf O Hf O Hf Hf O Hf O O O O O O O O O O O O Hf O O O O Hf Hf O O Hf O O O Hf Hf Hf O Hf O O Hf O O O O O O O Gd O Gd Gd O Gd O Gd Gd Ba O O O O Ba", "tags": "0110110001000111101101101011110110011101111111001001001110100000110001002121111122221222211212122111112211122121112121212212121212222122211122111111111111111111111", "positions_angstrom": [[5.265, 9.789, 6.519], [7.601, 5.747, 9.572], [0.952, 5.506, 13.346], [4.364, 3.748, 6.924], [7.226, 9.283, 11.718], [0.962, 3.897, 12.904], [2.082, 4.79, 7.574], [4.171, 7.804, 8.532], [0.012, 1.104, 7.246], [10.332, -0.172, 15.343], [4.382, 6.175, 8.252], [0.307, 8.926, 6.254], [2.952, 1.602, 7.729], [7.198, 2.404, 15.93], [7.976, 7.824, 11.313], [6.895, 1.064, 12.986], [7.815, 3.458, 13.672], [5.263, 8.869, 7.896], [1.004, 6.0, 10.758], [6.848, 6.913, 10.497], [6.665, 4.502, 9.045], [0.705, 6.816, 14.249], [1.814, 2.959, 9.439], [0.81, 10.486, 6.358], [3.5, 6.174, 14.407], [8.231, 9.89, 6.491], [10.633, 9.889, 13.809], [10.313, 4.956, 10.571], [2.117, 6.797, 15.148], [1.487, 0.141, 13.335], [0.596, 0.721, 8.744], [6.677, 2.683, 12.777], [3.339, 4.546, 14.7], [3.448, 6.298, 5.883], [4.139, 8.991, 5.593], [3.65, 6.562, 12.899], [2.862, 0.3, 14.197], [6.659, 2.882, 11.171], [2.056, 1.378, 9.062], [0.429, 8.284, 13.669], [9.102, 8.199, 10.155], [4.655, 6.781, 15.357], [8.732, 5.333, 10.676], [3.233, 1.872, 14.352], [7.652, 10.123, 13.047], [2.61, 10.244, 15.747], [1.498, 8.148, 5.463], [10.365, 4.466, 9.051], [7.82, 3.765, 15.305], [6.758, 9.815, 5.833], [2.825, 8.132, 7.674], [5.726, 3.529, 9.958], [8.307, 6.558, 8.344], [2.994, 7.885, 6.066], [3.969, 7.919, 10.097], [2.794, 0.598, 10.203], [3.632, 3.276, 13.673], [8.932, 0.849, 6.883], [8.384, 7.297, 12.779], [9.318, 9.075, 5.565], [3.603, 5.219, 7.144], [0.397, 2.699, 7.136], [4.455, 2.186, 7.53], [5.073, 0.924, 6.694], [4.497, 4.298, 10.564], [10.486, 3.73, 11.659], [5.297, 2.321, 8.93], [10.45, 8.149, 7.673], [1.056, 3.74, 8.244], [4.122, 9.954, 13.675], [9.045, 8.014, 8.502], [8.076, 9.159, 7.924], [2.191, 5.481, 24.152], [5.811, 0.357, 16.639], [9.187, 5.48, 24.148], [9.217, 8.441, 18.572], [7.05, 5.069, 18.189], [3.914, 5.718, 20.121], [2.141, 1.668, 20.575], [5.554, 5.613, 16.923], [9.18, 2.671, 24.208], [2.186, 0.23, 24.158], [0.438, 1.522, 23.786], [0.442, 0.268, 22.202], [9.151, 3.196, 18.35], [9.193, 9.36, 22.688], [9.192, 0.232, 24.16], [0.437, 2.995, 22.4], [3.939, 6.77, 23.784], [1.89, 2.565, 16.914], [5.68, 9.95, 20.517], [5.688, 7.92, 24.211], [7.196, 5.62, 20.067], [5.684, 0.23, 24.144], [1.013, 0.744, 16.798], [7.447, 0.263, 22.202], [2.19, 4.108, 22.681], [9.076, 4.606, 20.293], [2.334, 4.229, 20.41], [4.333, 1.948, 18.964], [5.734, 2.185, 17.416], [5.445, 7.003, 20.1], [9.184, 4.106, 22.682], [7.425, 5.517, 22.202], [0.596, 5.497, 20.018], [3.735, 0.178, 20.003], [9.737, 1.647, 17.183], [5.682, 4.11, 22.685], [2.191, 2.672, 24.209], [0.576, 4.122, 18.464], [2.189, 7.922, 24.21], [0.197, 9.81, 18.201], [2.172, 9.518, 20.577], [7.311, 2.371, 18.652], [7.443, 8.241, 22.399], [9.749, 1.836, 19.775], [5.684, 5.478, 24.163], [9.376, 9.633, 20.508], [3.927, 0.261, 22.197], [10.429, 6.876, 18.782], [5.69, 9.352, 22.681], [5.681, 2.67, 24.209], [7.588, 9.886, 18.462], [3.94, 8.237, 22.391], [6.074, 7.708, 17.128], [3.934, 1.521, 23.778], [2.442, 2.74, 18.916], [3.936, 2.985, 22.384], [5.604, 4.428, 20.587], [7.438, 6.77, 23.786], [0.442, 8.241, 22.389], [0.443, 5.518, 22.197], [7.431, 2.99, 22.39], [0.605, 0.3, 20.08], [0.442, 6.774, 23.78], [2.19, 9.358, 22.683], [3.943, 5.514, 22.2], [6.021, 8.562, 18.951], [7.777, 7.473, 19.573], [4.194, 9.346, 18.5], [7.434, 1.524, 23.78], [9.194, 7.92, 24.212], [3.889, 5.708, 18.127], [5.194, 3.154, 13.296], [7.18, 9.42, 14.474], [9.139, 3.995, 16.288], [8.77, 8.452, 16.659], [4.923, 3.745, 16.702], [4.935, 9.194, 15.624], [2.199, 6.721, 20.123], [8.08, 7.195, 14.956], [7.745, 0.773, 20.134], [0.587, 3.106, 14.245], [8.154, 0.149, 16.347], [9.272, 10.292, 13.024], [3.172, 5.953, 10.882], [0.832, 4.331, 15.963], [2.192, 7.915, 17.825], [10.099, 6.355, 15.314], [7.022, 5.202, 15.422], [2.546, 3.608, 12.487], [2.091, 0.687, 18.511], [4.769, 10.203, 11.001]]}, "run_times": ["melt and quench of 2 cells with the learned potential PET-MAD, 64 runs (163 atoms): 2,073 to 5,103 s each on 4 vCPUs (AMD EPYC, Intel Xeon).", "r²SCAN relaxation in VASP, 128 runs (163 atoms): 1,079 to 4,768 s each on 16 vCPUs (AMD EPYC, Intel Xeon).", "HSE06 single point in VASP, 4 runs (163 atoms): 1,829 to 2,457 s each on 16 vCPUs (AMD EPYC, Intel Xeon)."]}